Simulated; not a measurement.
{"formula": "KMo3S3", "space_group": "P6_3/m", "property": "relaxed structure and formation energy", "method": {"name": "r²SCAN+rVV10", "program": "dft"}, "notes": ["The hull is built from a list of measured and predicted phases of these elements, in the same method. Most of those were relaxed by a learned potential and then loosely by DFT, which in a few left the potential's cell as it was.", "In our tests the cohesive energies of 22 transition metals missed by 0.4 eV per atom on average, and a compound carries its elements' errors in proportion.", "The formation energy is relative to bcc K, bcc Mo and orthorhombic S₈.", "Our list of phases has no other structure of this formula, so none was compared.", "The relaxed crystal is itself among the listed phases, one from the Materials Project."], "caution": "Some of these results are doubtful; see the notes after them.", "structure": {"cell": {"a": 8.71, "c": 4.409}, "sites": [["K", "2c", "1/3", "2/3", 0.25], ["Mo", "6h", 0.1559, -0.0327, 0.25], ["S", "6h", -0.0643, 0.6418, 0.25]], "relaxed_in": "r²SCAN+rVV10", "before_relaxation": {"source": "a calculated one from the Materials Project", "space_group": "P6_3/m", "cell": {"a": 9.592, "c": 4.476}, "sites": [["K", "2c", "1/3", "2/3", 0.25], ["Mo", "6h", 0.1713, 0.0225, 0.25], ["S", "6h", 0.0412, 0.7226, 0.25]]}}, "values": {"formation_energy_eV_per_atom": -0.937, "energy_above_hull_meV_per_atom": 0, "cohesive_energy_eV_per_atom": 4.96, "band_gap_eV": 0.0, "states_at_fermi_level_per_eV_per_atom": 0.007, "unenhanced_sommerfeld_coefficient_mJ_per_K2_per_mol_of_atoms": 0.016, "density_g_per_cm3": 4.85, "volume_Å3_per_atom": 20.69, "magnetic_order": "none", "dimensions_of_bonding": 3, "is_polar": false, "nearest_neighbours_Å": {"Mo–S": 2.49, "K–S": 3.36}, "neighbours": {"K": "9 S at 3.36 Å", "Mo": "4 S (1 at 2.49, 1 at 2.51 and 2 at 2.59 Å) and 6 Mo (2 at 2.63 and 4 at 2.68 Å)", "S": "4 Mo (1 at 2.49, 1 at 2.51 and 2 at 2.59 Å) and 3 K at 3.36 Å"}, "shortest_distances_of_other_pairs_Å": {"K–Mo": 3.65}, "lowest_mixture_of_other_formulas": [{"formula": "K2Mo9S11", "space_group": "R-3c", "share_of_atoms": 0.698, "formation_energy_eV_per_atom": -0.913, "structure_is_from": "the Materials Project"}, {"formula": "K3MoS3", "space_group": "C2/m", "share_of_atoms": 0.185, "formation_energy_eV_per_atom": -1.179, "structure_is_by_analogy": true}, {"formula": "Mo", "share_of_atoms": 0.116}], "energy_above_that_mixture_meV_per_atom": -81}, "notes_on_the_results": {"notes": ["DFT reaches this structure both by itself and after a learned potential has taken the relaxation's first steps. No distortion of lower symmetry was looked for, except any that an order of spins or orbitals brings, so the crystal may be unstable against one.", "The states at the Fermi level are averaged over about 0.1 eV. The mesh of k-points doesn't resolve so few, so they and the Sommerfeld coefficient are only rough.", "The crystal's relaxation moved far from the starting structure.", "Through its 4 S, Mo shares edges with 4 Mo, and corners with 4 Mo (Mo–S–Mo 64 to 117°). That count leaves out K.", "No moments survive from a start with parallel spins.", "It has no gap, as the valence and conduction bands overlap, by at least 0.03 eV.", "Its bands, in r²SCAN+rVV10, touch or overlap only slightly, and that functional can close a real gap."], "on_the_method": {"known_error": "On compounds with a large volume per atom in our tests, it missed measured formation enthalpies by 0.06 eV per atom and volumes by 1.7% on average. Its competing phases and elements may have used any of our builds. Put on one zero, their energies agreed within 0.13 meV per atom in nine of ten, but about one magnetic run in fifty ended in another state."}}, "run_times": {"relaxation_and_ground_state": ["The learned potential PET-MAD, first guess at the structure, which DFT may not use (14 atoms): 14 s on 4 vCPUs (AMD EPYC).", "r²SCAN+rVV10 single point, 2 runs (14 atoms, 45 k-points, spin-polarised): 12 to 15 s each on 4 vCPUs (AMD EPYC).", "r²SCAN+rVV10 single point (14 atoms, 225 k-points): 6 s on 16 vCPUs (AMD EPYC).", "r²SCAN+rVV10 relaxation, 2 runs (14 atoms, 45 k-points): 6 s (2 steps) and 8 s (6 steps) on 16 vCPUs (AMD EPYC).", "r²SCAN+rVV10 relaxation (14 atoms, 20 k-points, 8 steps): 17 s on 4 vCPUs (AMD EPYC).", "r²SCAN+rVV10 single point with band energies, 2 runs (14 atoms, 112 k-points): 9 s (bands at 58 k-points) and 22 s (bands at 333 k-points) on 16 vCPUs (AMD EPYC).", "r²SCAN+rVV10 single point with band energies (14 atoms, 112 k-points, bands at 16 k-points): 12 s on 4 vCPUs (AMD EPYC).", "Together these used 18 vCPU-minutes."]}}